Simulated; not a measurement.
{"formula": "Na4Sr3P4", "space_group": "Immm", "property": "refractive index and optical absorption", "method": {"name": "r²SCAN by independent particles, moved to HSE06's gap, without excitons, local fields, phonons or spin–orbit coupling", "program": "dft", "known_error": "In our tests on 54 crystals with direct gaps over 1.2 eV, it missed the refractive index measured below the gap by 3% on average, while Abbe numbers were about a quarter too high, and absorption near the edge was often only half the measured."}, "notes": ["Local fields, which are strong in a molecule or a molecular ion, would lower the index most along its bonds, and can halve the birefringence.", "Coordinates of k are in the reciprocal axes of the conventional cell."], "caution": "Some of these results are doubtful; see the notes after them.", "values": {"refractive_index_at_long_wavelengths": 2.65, "electronic_permittivity": 7.04, "refractive_index_at_589_nm": 2.94, "refractive_index_at_589_nm_by_polarisation": {"along a": 2.87, "along b": 3.06, "along c": 2.9}, "birefringence_at_long_wavelengths": 0.182, "birefringence_at_589_nm": 0.198, "abbe_number": null, "onset_of_direct_absorption_at_1_per_μm_eV": 1.1, "onset_above_band_gap_eV": 0.28, "onset_of_direct_absorption_at_10_per_μm_eV": 2.82, "direct_absorption_at_589_nm_per_μm": 3.4, "efficiency_of_an_ideal_solar_cell_0.5_μm_thick_by_direct_absorption_percent": 17.7}, "structure": {"cell": {"a": 4.661, "b": 7.434, "c": 15.253}, "sites": [["Na", "8l", 0, 0.2986, 0.3246], ["Sr", "2a", 0, 0, 0], ["Sr", "4j", 0.5, 0, 0.3759], ["P", "4h", 0, 0.1547, 0.5], ["P", "4i", 0, 0, 0.2074]], "relaxed_in": "r²SCAN", "starting_structure": "a calculated one from the Open Quantum Materials Database"}, "ground_state": {"method": "r²SCAN", "program": "dft", "energy_above_hull_meV_per_atom": 67, "magnetic_order": "none"}, "notes_on_the_results": {"notes": ["Every transition is moved up by 0.39 eV, which makes the least direct gap 1.04 eV, as in HSE06. The band gap in HSE06 is 0.83 eV, and without phonons nothing is absorbed between the two.", "The transition across r²SCAN's least direct gap, at a point near k = (0, 0.44, 0), is weak: its Kane energy 2|p|²/m is 0.13 eV, as a mean over polarisations (0.17 along a, 0.00 along b and 0.22 along c). That is summed over the 2 transitions within about 0.03 eV of the lowest. The first transition at that point whose mean Kane energy is 1 eV or more lies 1.91 eV higher.", "Some polarisation reaches 1 per μm at 1.07 eV, and at 1.61 eV all of them do, a spread of 0.54 eV. By axis, it is first reached at 1.10 eV along a, 1.61 eV along b and 1.07 eV along c. In between, the strongest absorption falls back to 1.4 per μm, at 1.56 eV.", "Up to 8 eV, the mean ε₂, smoothed by 0.1 eV, has a peak of 12 at 4.2 eV.", "Light of 589 nm lies above the direct gap, so the index there is the real part of a complex one, which we haven't tested and which can change fast with the wavelength. The mean index rises by 0.1337 from 656 to 486 nm, for an Abbe number of 14.6, which doesn't count, since the crystal absorbs at or near those wavelengths.", "Sunlight (AM1.5G) offers 53.0 mA/cm² above the band gap of 0.83 eV, of which a film 500 nm thick on a mirror, with no reflection at its front, absorbs 36.1 by direct transitions. With only the radiative loss of a perfect absorber with that gap, a film's efficiency would be 17.7%.", "The onsets share the error of HSE06's gap. In our tests on 27 semiconductors to which it gave under 1 eV, HSE06 missed the measured gap by 0.2 eV on average.", "The remaining notes are on the crystal's structure and ground state.", "In r²SCAN, a gap as narrow as this crystal's is often half the real one, or less."]}, "run_times": {"this_property": ["HSE06 single point with band energies (11 atoms, 72 k-points, bands at 3 k-points): 22 s on 16 vCPUs (Intel Xeon).", "r²SCAN single point with independent-particle optics (11 atoms, 135 k-points, 107 bands, k·p interpolation between the k-points): 72 s on 4 vCPUs (Intel Xeon).", "r²SCAN single point with independent-particle optics (11 atoms, 135 k-points, 1 k-point for the optics, 32 empty bands): 22 s on 4 vCPUs (Intel Xeon).", "Together these used 12 vCPU-minutes."]}}